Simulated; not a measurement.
{"formula": "AuScSnTe3", "space_group": "P2_1/m", "property": "Bader charges", "method": {"name": "r²SCAN+rVV10, with Bader's analysis of the density", "program": "our DFT code", "known_error": "In our tests on over 100 crystals, our DFT code's and VASP's mean charges of an element differed by 0.01 e in the median, and by about 0.3 e at most, in perchlorates, where our DFT code's match a calculation with all the electrons."}, "notes": ["Sites are numbered by element in the order of the structure's list, and are given only where an element's atoms differ by 0.05 e or more.", "A Bader charge is not an oxidation state: in a salt it's usually smaller, and in an alloy it also counts how the atoms share the space.", "Our own script averages the atoms' charges, and gives any maximum of the density on a bond between two like atoms of a non-metal or metalloid to those atoms.", "The values leave out spin–orbit coupling.", "The remaining notes are on the crystal's structure and ground state.", "Without spin–orbit coupling, a narrow gap in r²SCAN+rVV10 of a compound of Sb, Te, Hg or Tl can be too wide as well as too narrow."], "structure": {"cell": {"a": 8.104, "b": 4.185, "c": 10.332, "beta": 107.69}, "sites": [["Au", "2e", 0.1063, 0.25, 0.0992], ["Sc", "2e", 0.7151, 0.25, 0.6807], ["Sn", "2e", 0.3014, 0.25, 0.7866], ["Te", "2e", 0.0484, 0.25, 0.343], ["Te", "2e", 0.5667, 0.25, 0.3783], ["Te", "2e", 0.7021, 0.25, 0.9649]], "relaxed_in": "r²SCAN+rVV10", "starting_structure": "a calculated one from the Alexandria database"}, "values": {"mean_charges_e": {"Au": -0.37, "Sc": 1.67, "Sn": 0.77, "Te": -0.69}, "charges_of_unlike_sites_e": {"Te1": -0.67, "Te2": -0.96, "Te3": -0.44}, "mean_basin_volumes_Å3": {"Au": 23.9, "Sc": 11.7, "Sn": 25.4, "Te": 35.3}}, "ground_state": {"method": "r²SCAN+rVV10", "program": "our DFT code", "energy_above_hull_meV_per_atom": 72, "magnetic_order": "none"}, "run_times": {"this_property": ["Our DFT code, r²SCAN+rVV10 single point with Bader charges (12 atoms, 120 k-points): 14 s on 16 vCPUs (AMD EPYC)."]}}